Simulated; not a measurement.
{"conductor": "NbP (TaAs type)", "space_group": "I4_1md (109)", "shape": "a free-standing wire along [110]", "atoms_in_the_bare_cut's_repeat": "Nb7P7", "nominal_diameter_nm_at_r²SCAN's_lattice": 0.78, "series": ["The wires of NbP (TaAs type) along [110]", "Conductors' bare wires of about 0.8 nm in diameter"], "about": "The ballistic conductance counts the channels that are open along the current, with the atoms at rest. It's the most that this perfect periodic structure could pass, with ideal contacts, and isn't a resistivity: a real line conducts far less once it's longer than a mean free path, and roughness can scatter its surface's states most.", "method": "Plane-wave PAW DFT in VASP, in r²SCAN, PBEsol and RPBE, at 450 eV, with the datasets P and Nb_pv, about 11 Å of vacuum and no dipole correction. The structure is r²SCAN's, and in PBEsol and RPBE it's scaled evenly to that method's own bulk volume, without being relaxed again. The self-consistent run, which gives the work function, has a Gaussian smearing of 0.06 eV, and k-points that span 60 Å or more. In its fixed potential we took the bands and their slopes at 47 k-points in r²SCAN, on a mesh that is 3 times as fine near the Fermi level. Our own script then continued each level linearly across its cell of that mesh, found the chemical potential at 300 K, and averaged the number of open channels over the electrons' energies. The bulk's values are calculated likewise, along the same direction, with our tests' finer mesh and shorter step, which may still leave them a few per cent too high. The nominal diameter and cross-section are those of a cylinder that holds the conductor's atoms at the bulk's mean volume for an atom. The excess energy is at 0 K, over as much of the bulk crystal as its atoms make. 1 fΩ m² is 10⁻¹⁵ Ω m², and one quantum is 77.5 µS.", "structure_found_by": "Of the round cuts of about this diameter through the crystal, we took the one that breaks the fewest bonds for its girth and keeps near the formula, by a count of bonds and not by DFT. It keeps r²SCAN's bulk lattice along its axis, in the shortest repeat. PBEsol relaxed all its atoms, both as cut and from a shaken start with no symmetry. The shaken one ended no lower, to within 6 meV, so r²SCAN then relaxed the other. Longer repeats and other packings weren't searched, so it needn't be the lowest form, and a real wire might reconstruct or break up. r²SCAN's relaxation has 0.1 eV of smearing, and k-points that span 40 Å or more. With those it also tried a start with parallel moments and one with mixed signs. The cell is 0.068 eV lower with moments, so it was relaxed again with them, and the other methods start from those. Each method's final run also started from larger moments, whose state is taken, with no further relaxation, if it's over 3 meV lower. r²SCAN was also searched again with its final run's settings, from parallel and mixed moments, and the lowest settled state is taken if it's over 3 meV lower, in that method alone and with no further relaxation. Another magnetic order may be lower still.", "tests": "Our sums gave free electrons' exact conductance within 1% in one, two and three dimensions, but they can miscount at a node or a small gap, usually upwards, unless the mesh there is very fine. Several metals' bulk conductances are within about 1% of those that a second code, our DFT code, gave by another method, and CoSi's and CuAl2's within 3%. A finer mesh moved most tested bulks' by at most about 1%. In six wires, of Cu, Ru, Mo, NiAl, CoSi and NbAs, a cutoff of 600 eV, 5 Å more vacuum or denser k-points in the self-consistent run moved r²SCAN's conductance by at most 1.3%, its excess energy by 0.2% and its work function by 0.09 eV (2%). Two other settings matter more. ", "lab_check": "The conductance hasn't been checked against measurements. The work functions missed our check, on 24 clean faces of ten elements, in films of 1.5 nm or more, against Derry, Kern and Worth's recommended values (as arXiv:1902.07811 quotes them). On average r²SCAN's were 0.28 eV (5.9%) off, PBEsol's 0.20 eV (4.2%) and RPBE's 0.41 eV (8.7%), mostly too low, where our mark was 5%. Their changes between faces were 38 to 43% off, against a mark of 35%, though about 89% had the right sign.", "doubts": ["Some of these results are doubtful; see the notes after them."], "results": {"r²SCAN": {"ballistic_conductance_along": {"[110]": {"in_quanta_of_2e2_over_h": 2.77, "per_area_of_the_cross_section_per_fOhm_m2": 0.451, "the_bulk's_per_fOhm_m2": 0.0623, "over_the_bulk's": 7.24, "quanta_with_the_chemical_potential_shifted_by_eV": {"-0.2": 3.8, "-0.1": 3.1, "+0.1": 3.31, "+0.2": 3.14}, "percent_in_the_up_spin": 28, "conductivity_over_the_bulk's_if_all_states_had_one_lifetime": 5.81}}, "density_of_states_at_the_chemical_potential_per_eV_and_atom_of_the_conductor": 0.402, "the_bulk's_density_of_states": 0.0444, "work_function_eV": 4.0, "excess_energy_eV_per_atom": 1.128, "excess_energy_per_nominal_surface_J_m2": 2.18, "moments_in_the_atoms'_spheres_muB": {"least": -0.05, "most": 0.47, "sum": 1.38}}, "PBEsol": {"lengths_scaled_by": 0.9912, "ballistic_conductance_along": {"[110]": {"in_quanta_of_2e2_over_h": 3.46, "per_area_of_the_cross_section_per_fOhm_m2": 0.574, "the_bulk's_per_fOhm_m2": 0.0672, "over_the_bulk's": 8.54, "quanta_with_the_chemical_potential_shifted_by_eV": {"-0.2": 5.15, "-0.1": 4.55, "+0.1": 3.96, "+0.2": 3.07}, "percent_in_the_up_spin": 35, "conductivity_over_the_bulk's_if_all_states_had_one_lifetime": 6.45}}, "density_of_states_at_the_chemical_potential_per_eV_and_atom_of_the_conductor": 0.613, "the_bulk's_density_of_states": 0.0478, "work_function_eV": 4.07, "excess_energy_eV_per_atom": 1.206, "excess_energy_per_nominal_surface_J_m2": 2.38, "moments_in_the_atoms'_spheres_muB": {"least": -0.01, "most": 0.38, "sum": 1.02}}, "RPBE": {"lengths_scaled_by": 1.0047, "ballistic_conductance_along": {"[110]": {"in_quanta_of_2e2_over_h": 3.12, "per_area_of_the_cross_section_per_fOhm_m2": 0.503, "the_bulk's_per_fOhm_m2": 0.0644, "over_the_bulk's": 7.81, "quanta_with_the_chemical_potential_shifted_by_eV": {"-0.2": 5.09, "-0.1": 3.86, "+0.1": 3.79, "+0.2": 3.23}, "percent_in_the_up_spin": 34, "conductivity_over_the_bulk's_if_all_states_had_one_lifetime": 6.22}}, "density_of_states_at_the_chemical_potential_per_eV_and_atom_of_the_conductor": 0.502, "the_bulk's_density_of_states": 0.0503, "work_function_eV": 3.89, "excess_energy_eV_per_atom": 0.977, "excess_energy_per_nominal_surface_J_m2": 1.87, "moments_in_the_atoms'_spheres_muB": {"least": -0.02, "most": 0.44, "sum": 1.15}}, "PBEsol+SOC": {"no_result": "It's magnetic in PBEsol, and we added spin–orbit coupling only where there are no moments."}}, "agreement_on_the_conductance_per_area": {"[110]": {"range_across_methods_as_percent_of_their_mean": 24, "it_is": "above the bulk's in every method"}}, "inside_the_wire": {"about": "In r²SCAN. The shares of the conductance along [110] weigh each state by its projections on the atoms' spheres, which favour d orbitals.", "a_bond_joins_atoms_of_the_ideal_cut_within_A": 3.06, "percent_of_the_bulk's_bonds_lost": 29, "mean_change_in_a_bond's_length_percent": -1.1, "widest_distance_across_between_nuclei_A": 6.4, "percent_of_atoms_that_lost_a_bond": 86, "percent_of_the_conductance_on_those": 92}, "structure_in_r²SCAN": {"repeat_A": [[4.7377, 0.0, 0.0]], "currents'_directions": {"[110]": [1.0, 0.0, 0.0]}, "atoms_A": [["Nb", 0.001, 4.525, 8.258], ["P", 2.37, 4.521, 7.408], ["P", 3.646, 5.991, 10.218], ["P", 1.091, 3.06, 10.222], ["Nb", 2.271, 6.737, 8.235], ["Nb", 2.47, 2.309, 8.242], ["P", -0.094, 6.991, 7.333], ["P", 0.098, 2.058, 7.336], ["Nb", 1.25, 5.46, 10.808], ["Nb", 3.486, 3.592, 10.809], ["Nb", 3.549, 5.519, 5.5], ["Nb", 1.185, 3.53, 5.5], ["P", 1.2, 5.993, 4.937], ["P", 3.535, 3.066, 4.92]], "their_moments_muB": [0.01, 0.0, -0.02, -0.02, 0.31, 0.29, 0.0, 0.0, 0.46, 0.46, -0.06, -0.06, 0.01, 0.01]}, "notes_on_the_results": {"doubts": ["It has moments in r²SCAN, unlike the bulk in these runs. r²SCAN tends to overestimate a metal's moments, so they may be too large or spurious."]}, "run_times": ["r²SCAN relaxation of a bulk crystal, in VASP, 2 runs (4 atoms): 45 to 303 s each on 16 vCPUs (AMD EPYC, Intel Xeon).", "r²SCAN bands of a bulk crystal, in VASP (4 atoms): 7,764 s on 32 vCPUs (AMD EPYC).", "PBEsol relaxation of a bulk crystal, in VASP, 2 runs (4 atoms): 20 to 93 s each on 16 vCPUs (AMD EPYC).", "PBEsol bands of a bulk crystal, in VASP (4 atoms): 2,304 s on 32 vCPUs (AMD EPYC).", "RPBE relaxation of a bulk crystal, in VASP, 2 runs (4 atoms): 23 to 115 s each on 16 vCPUs (AMD EPYC).", "RPBE bands of a bulk crystal, in VASP (4 atoms): 3,705 s on 32 vCPUs (AMD EPYC).", "PBEsol bands with spin–orbit coupling of a bulk crystal, in VASP (4 atoms): 16,345 s on 32 vCPUs (Intel Xeon).", "PBEsol relaxation of a wire, in VASP, 2 runs (14 atoms): 434 to 470 s each on 32 vCPUs (AMD EPYC, Intel Xeon).", "r²SCAN relaxation of a wire, in VASP, 2 runs (14 atoms): 623 to 733 s each on 32 vCPUs (AMD EPYC, Intel Xeon).", "r²SCAN single point of a wire, in VASP, 5 runs (14 atoms): 300 to 1,007 s each on 32 vCPUs (AMD EPYC, Intel Xeon).", "r²SCAN relaxation of a wire, in VASP, which ended unfinished (14 atoms): 1,659 s on 32 vCPUs (AMD EPYC).", "r²SCAN bands of a wire, in VASP (14 atoms): 1,465 s on 32 vCPUs (Intel Xeon).", "r²SCAN single point of a bulk crystal, in VASP (4 atoms): 322 s on 16 vCPUs (AMD EPYC).", "PBEsol bands of a wire, in VASP (14 atoms): 660 s on 32 vCPUs (AMD EPYC).", "PBEsol single point of a wire, in VASP (14 atoms): 331 s on 32 vCPUs (AMD EPYC).", "PBEsol single point of a bulk crystal, in VASP (4 atoms): 121 s on 16 vCPUs (AMD EPYC).", "RPBE bands of a wire, in VASP (14 atoms): 1,190 s on 32 vCPUs (AMD EPYC).", "RPBE single point of a wire, in VASP (14 atoms): 138 s on 32 vCPUs (AMD EPYC).", "RPBE single point of a bulk crystal, in VASP (4 atoms): 82 s on 16 vCPUs (Intel Xeon)."]}